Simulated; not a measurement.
{"formula": "Ba6PtCuAu2", "space_group": "R3", "property": "Mössbauer parameters", "of": {"nucleus": "197Au"}, "method": {"name": "r²SCAN", "program": "dft", "known_error": "Those of linear gold(I) were 11 to 38% too small, and those of square-planar gold(III) up to 1.9 mm/s off, most of all where the measured one is near zero."}, "notes": ["Spin–orbit coupling is left out, which can move the gradients at and beside Pt and Au. In our tests it moved some heavy elements' by next to nothing, and Bi's in Bi₂Se₃ by over half.", "The line was fitted to shifts from −1.47 to +2.45 mm/s, so one outside that range may be further off."], "caution": "Some of these results are doubtful; see the notes after them.", "values": {"sites": {"Au1": {"isomer_shift_mm_per_s": null, "quadrupole_splitting_mm_per_s": 0.1, "Vzz_1e21_V_per_m2": 0.93, "asymmetry": 0, "Vzz_axis": "along c"}, "Au2": {"isomer_shift_mm_per_s": null, "quadrupole_splitting_mm_per_s": -0.36, "Vzz_1e21_V_per_m2": -3.37, "asymmetry": 0, "Vzz_axis": "along c"}}}, "structure": {"cell": {"a": 8.078, "c": 22.607}, "sites": [["Ba", "9b", 0.0025, 0.3503, 0], ["Ba", "9b", 0.0243, 0.6727, 0.8374], ["Pt", "3a", 0, 0, 0.2558], ["Cu", "3a", 0, 0, 0.755], ["Au", "3a", 0, 0, 0.0759], ["Au", "3a", 0, 0, 0.5801]], "relaxed_in": "r²SCAN", "starting_structure": "a calculated one from the Alexandria database"}, "ground_state": {"method": "r²SCAN", "program": "dft", "energy_above_hull_meV_per_atom": 61, "magnetic_order": "none"}, "notes_on_the_results": {"notes": ["The parameters are for atoms at rest. Velocities are for the γ ray of 77.3 keV. The splitting has the sign of eQVzz, for the ground level's tabulated quadrupole moment Q of +547 mb (Stone, IAEA, INDC(NDS)-0833, 2021). A site's number counts its element's sites in the structure's order.", "At Au1 the isomer shift comes out as +8.62 mm/s.", "At Au1, a coarser mesh of k-points changes the quadrupole splitting by 0.01 mm/s.", "At Au2 the isomer shift comes out as +8.65 mm/s.", "By Löwdin's projections in the DFT code, Au1's d orbitals hold 9.71 electrons, and dxy + dx²−y² − (dxz + dyz)/2 − dz² is 0.00, with z along the axis of Vzz; Au2's d orbitals hold 9.71 electrons, and dxy + dx²−y² − (dxz + dyz)/2 − dz² is 0.00, with z along the axis of Vzz. These counts move charge from anions to cations, so they compare only between sites with like neighbours, and to about 0.03 electron. A positive imbalance makes Vzz more positive, but uneven p orbitals, which aren't counted, often outweigh it.", "The isomer shift is against a source in Pt, from the density at the nucleus by a straight line that is fitted to the measured shifts of 12 sites. It misses those by nearly a fifth of their range, so the shift isn't given as a value."]}, "run_times": {"this_property": ["r²SCAN single point with electric field gradients (10 atoms, 10×10×10 k-mesh): 69 s on 16 vCPUs (Intel Xeon).", "r²SCAN single point with electric field gradients on a coarser k-mesh as a check (10 atoms, 448 k-points): 2.5 min on 4 vCPUs (Intel Xeon).", "r²SCAN single point (10 atoms, 6×6×6 k-mesh): 37 s on 16 vCPUs (AMD EPYC).", "Together these used 38 vCPU-minutes."]}}